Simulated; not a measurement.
{"reaction": "MgCl(NHtBu) → MgCl + NHtBu", "what": "Loss of NHtBu from (tert-butylamido)chloromagnesium as a radical, in the gas", "ligands": {"NHtBu": "tert-butylamido"}, "about": "Each species is calculated as one uncharged molecule in vacuum, in its lowest form found, whatever its form in a real solid, liquid or vapour. Molecules are chosen to fill series, and some have never been made.", "series": ["Loss of NHtBu from MCl(NHtBu) as a radical, in the gas", "Loss of X from MgClX as a radical, in the gas", "Loss of NHtBu from Mg(NHtBu)Z as a radical, in the gas"], "method": {"program": "The DFT code, in Gaussian basis sets, with all electrons and scalar relativity (X2C).", "structures": "Shapes, conformers and spins were searched with the learned potential OrbMol-v2. The lowest few of each spin were then relaxed in PBE0-D3(BJ), which also gave the harmonic vibrations. That used x2c-TZVPPall on C and H, and the energies' basis on other atoms.", "energies": "Single points on those structures, each with a search for lower electronic states, in x2c-TZVPPall (quadruple zeta from K on) with added diffuse functions, and with no counterpoise correction. Open shells are unrestricted, and so is a singlet where that lowers it. Each species has the spin that is lowest in ωB97M-V, which is the main method. ωB97M(2) is a double hybrid.", "CCSD(T)": "On restricted Hartree–Fock orbitals, in x2c-TZVPPall, plus MP2's change on going to x2c-QZVPPall with added diffuse functions. Hf to Hg instead have cc-pwCVTZ-PP and cc-pwCVQZ-PP, with core potentials. The valence is correlated, with any shells just under it, and the rest is frozen. It isn't extrapolated to a complete basis.", "thermal_terms": "An ideal gas at 1 bar, of rigid rotors with PBE0-D3(BJ)'s unscaled harmonic vibrations. The entropy of modes under about 100 cm⁻¹ is damped by Grimme's formula. Only one conformer counts, so entropies and free energies of floppy molecules are rough. All the methods share these terms, and the spin–orbit shift.", "charges_and_bond_orders": "Intrinsic charges and spin populations come from the DFT code's own form of intrinsic atomic orbitals, and bond orders are Wiberg–Mayer indices in similar orbitals.", "spin_orbit_coupling": "Only degenerate radicals' first-order lowering is counted, from their PBE0 orbitals, or for a free atom from the DFT code's built-in PBE atom."}, "check_against_measurements": "This reaction counts as unchecked, as the check had too few cases like it. On 36 measured main-group bond enthalpies (nearly all to H, halogens or alkyls, and none of them to Ga or In), ωB97M-V is off by a mean of 10 kJ/mol (3.1%), and passes the marks that were set beforehand.", "check_of_the_search": "Of 139 random reactions that were searched again, with 2.5 times the effort and other random starts, 0 of 263 species and 2 of 32 saddles came out over 4 kJ/mol lower. The largest fall in a barrier was 41 kJ/mol (13%). The reaction enthalpies moved by a mean of 0.1 kJ/mol (0.04%). That leaves out 1 whose repeat hadn't ended.", "products_less_reactants": {"enthalpy_at_298_K_kJ_per_mol": {"ωB97M-V": 327.2, "PBE0-D3(BJ)": 302.3, "r²SCAN-D4": 297.6, "ωB97M(2)": 314.8, "CCSD(T)": 327.4}, "agreement": "The 5 values agree on its sign. They span 30 kJ/mol, or 9% of ωB97M-V's.", "its_parts_kJ_per_mol": {"ωB97M-V electronic energy": 334.4, "spin–orbit shift": 0.0, "PBE0-D3(BJ) zero-point energy": -8.4, "heating to 298 K": 1.1}, "PBE0-D3(BJ)_entropy_at_298_K_J_per_mol_K": 161, "ωB97M-V_Gibbs_energy_at_1_bar_kJ_per_mol": {"298 K": 279, "500 K": 244, "700 K": 210}, "D3(BJ)_dispersion's_part_of_PBE0's_value_kJ_per_mol": 8.7}, "the_broken_bond_in_PBE0-D3(BJ)": {"ligand": "NHtBu", "distances_Å": {"Mg–N": 1.884}, "bond_order": 0.42, "relaxed_force_constant_N_per_m": 277, "ligand's_intrinsic_charge_e": -0.79, "ligand's_Bader_charge_e": -0.83, "electronic_energy_to_part_the_unrelaxed_fragments_kJ_per_mol": 314, "their_relaxation_afterwards_kJ_per_mol": {"the rest": 0, "the ligand": -6}}, "ceilings_on_the_rate": {"method": "A rough ceiling, as no path was searched: the equilibrium constant, times the rate at which the two products would rejoin if every collision of hard spheres 5 Å across did so, and at most kT/h. A barrier to rejoining, a change of spin or the need to line up makes the real rate lower, perhaps by powers of ten. It's the forward rate alone, in the high-pressure limit, so a small molecule at a reactor's pressure can be far slower, and a surface far faster. The rates aren't checked against measurements, and an error of 10 kJ/mol changes one 8-fold at 300 °C. The methods share their entropies, whose error can be tenfold too, and isn't in the spread.", "200 °C": {"log10_of_the_rate_per_s": {"ωB97M-V": -17.7, "PBE0-D3(BJ)": -14.9, "r²SCAN-D4": -14.4, "ωB97M(2)": -16.3, "CCSD(T)": -17.7}, "spread_across_methods_in_powers_of_ten": 3.3, "in_ωB97M-V": {"set_by": "the products' parting", "ΔH_kJ_per_mol": 326, "log10_of_the_prefactor_of_exp(−ΔH/RT)_per_s": 18.3}}, "300 °C": {"log10_of_the_rate_per_s": {"ωB97M-V": -11.3, "PBE0-D3(BJ)": -9.1, "r²SCAN-D4": -8.6, "ωB97M(2)": -10.2, "CCSD(T)": -11.3}, "spread_across_methods_in_powers_of_ten": 2.7, "in_ωB97M-V": {"set_by": "the products' parting", "ΔH_kJ_per_mol": 325, "log10_of_the_prefactor_of_exp(−ΔH/RT)_per_s": 18.3}}, "400 °C": {"log10_of_the_rate_per_s": {"ωB97M-V": -6.9, "PBE0-D3(BJ)": -5.0, "r²SCAN-D4": -4.6, "ωB97M(2)": -5.9, "CCSD(T)": -6.9}, "spread_across_methods_in_powers_of_ten": 2.3, "in_ωB97M-V": {"set_by": "the products' parting", "ΔH_kJ_per_mol": 324, "log10_of_the_prefactor_of_exp(−ΔH/RT)_per_s": 18.3}}}, "species": [{"species": "MgCl(NHtBu)", "name": "(tert-butylamido)chloromagnesium", "formula": "C4H10ClMgN", "spin": "singlet", "starts_relaxed": {"by the learned potential": 32, "by DFT, until clearly higher": 1}, "in_PBE0-D3(BJ)": {"bonds_to_the_centre": [{"ligand": "Cl", "count": 1, "distances_Å": {"Mg–Cl": 2.187}, "bond_order": 0.37, "relaxed_force_constant_N_per_m": 195, "ligand's_intrinsic_charge_e": -0.81}, {"ligand": "NHtBu", "count": 1, "distances_Å": {"Mg–N": 1.884}, "bond_order": 0.42, "relaxed_force_constant_N_per_m": 277, "ligand's_intrinsic_charge_e": -0.79}], "angles_degrees": {"Cl–Mg–N": [178]}, "centre's_charge_e": {"intrinsic": 1.6, "Bader": 1.69}, "dipole_moment_D": 2.78, "highest_filled_level_eV": -6.12, "orbital_gap_eV": 5.05, "zero_point_energy_kJ_per_mol": 363.0, "entropy_at_298_K_J_per_mol_K": 404, "strongest_harmonic_infrared_bands_[cm⁻¹,km/mol]": [[129, 100], [488, 77], [724, 66], [1250, 89], [3124, 72]], "atoms_Å": "Mg 0.000 0.000 0.000; Cl 1.426 1.604 -0.419; C -2.762 -1.734 2.193; C -1.359 -1.938 1.620; C -0.351 -1.197 2.494; C -1.022 -3.430 1.625; N -1.251 -1.379 0.284; H -3.009 -0.671 2.221; H -3.500 -2.232 1.560; H -2.855 -2.143 3.203; H -0.581 -0.123 2.529; H -0.353 -1.546 3.527; H 0.672 -1.344 2.119; H -1.091 -3.862 2.627; H -1.716 -3.971 0.977; H -0.013 -3.592 1.241; H -1.893 -1.825 -0.353"}}, {"species": "MgCl", "name": "magnesium monochloride", "formula": "ClMg", "spin": "doublet", "⟨S²⟩_in_ωB97M-V": 0.751, "starts_relaxed": {"by the learned potential": 8, "by DFT, until clearly higher": 1}, "in_PBE0-D3(BJ)": {"bonds_to_the_centre": [{"ligand": "Cl", "count": 1, "distances_Å": {"Mg–Cl": 2.211}, "bond_order": 0.33, "relaxed_force_constant_N_per_m": 173, "ligand's_intrinsic_charge_e": -0.87}], "centre's_charge_e": {"intrinsic": 0.87, "Bader": 0.87}, "centre's_intrinsic_spin_population": 0.88, "dipole_moment_D": 3.41, "highest_filled_level_eV": -5.79, "orbital_gap_eV": 2.95, "zero_point_energy_kJ_per_mol": 2.7, "entropy_at_298_K_J_per_mol_K": 234, "strongest_harmonic_infrared_bands_[cm⁻¹,km/mol]": [[452, 73]], "atoms_Å": "Mg 0.000 0.000 0.000; Cl 0.024 0.766 2.074"}}, {"species": "NHtBu", "name": "tert-butylaminyl radical", "formula": "C4H10N", "smiles": "CC(C)(C)[NH]", "spin": "doublet", "⟨S²⟩_in_ωB97M-V": 0.754}], "run_times": ["search over shapes, conformers and spins, with the learned potential OrbMol-v2, 3 runs (2 to 17 atoms): 18 to 49 s each on 4 vCPUs (AMD EPYC).", "PBE0-D3(BJ) relaxations and vibrations, in the DFT code (17 atoms): 104 s on 8 vCPUs (AMD EPYC).", "single points in four functionals, with PBE0's charges and bond orders, in the DFT code (17 atoms): 91 s on 8 vCPUs (AMD EPYC).", "PBE0-D3(BJ) relaxations and vibrations, in the DFT code, 2 runs (2 to 15 atoms): 16 to 48 s each on 4 vCPUs (AMD EPYC).", "single points in four functionals, with PBE0's charges and bond orders, in the DFT code, 2 runs (2 to 15 atoms): 14 to 65 s each on 4 vCPUs (AMD EPYC).", "CCSD(T) in a triple-zeta basis, and MP2 in a quadruple-zeta one, in the DFT code, 2 runs (15 to 17 atoms): 133 to 187 s each on 16 vCPUs (AMD EPYC).", "CCSD(T) in a triple-zeta basis, and MP2 in a quadruple-zeta one, in the DFT code (2 atoms): 9 s on 4 vCPUs (AMD EPYC).", "PBE0-D3(BJ) single points of the two unrelaxed fragments, in the DFT code (15 atoms): 12 s on 4 vCPUs (AMD EPYC)."]}